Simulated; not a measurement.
{"defect": "In in place of Al", "place": "0.9 Å into the amorphous Al₂O₃ from interface 1, amorphous InGa₃Zn₂O₈ under amorphous Al₂O₃", "stack": "amorphous Al₂O₃ on amorphous InGa₃Zn₂O₈", "series": ["In on the Al site of amorphous Al₂O₃ in a stack of amorphous Al₂O₃ on amorphous InGa₃Zn₂O₈, by its depth at interface 1, amorphous InGa₃Zn₂O₈ under amorphous Al₂O₃"], "model": "The clean cell has 270 atoms and is 11.0 × 11.0 Å in the plane. It repeats 14 Å of amorphous InGa₃Zn₂O₈ and 11 Å of amorphous Al₂O₃, with no vacuum. The periodic stack has 14 Å of amorphous InGa₃Zn₂O₈ and 11 Å of amorphous Al₂O₃, with two abrupt interfaces and no hydrogen. Both glasses were melted and quenched together, with walls to keep their cations from mixing, on the learned potential NEP89, and then annealed on the learned potential PET-MAD, while a restraint kept the layers from polarising along the normal. This one was chosen from 8 that r²SCAN relaxed, by their energies, gaps, built-in fields and odd coordinations. It was quenched as InGaZnO₄, and Ga then replaced half of the In, evenly in depth and on the sites with fewer neighbours. r²SCAN aged it by keeping whichever of 1022 local disturbances lowered it, and relaxed its atoms and its period at a fixed area. The glass rearranged on that replacement, with atoms moving by up to 2.2 Å, so a site may have other neighbours than in the InGaZnO₄ stack. It is one model of many possible local structures.", "method": "Plane-wave PAW DFT in our DFT code, with waves that fade out about a cutoff of 510 eV and end at 561, the one k-point (¼, ¼, ¼) and 0.01 eV of Gaussian smearing. The meta-GGA r²SCAN and the screened hybrid HSE06 each relaxed all the atoms, at a fixed lattice. The learned potential PET-MAD, which knows no charge, relaxed 44 starts near this site and proposed 7 forms. Rough neutral single points, and then the relaxed states' orbitals, suggested which charges could be stable with the Fermi level between about 0.0 and 4.5 eV on HSE06's scale below. No charge past ±4 was tried, nor past ±2 in a cell that differs from the clean one only by an O atom or an added H. r²SCAN relaxed the likeliest forms, and some that were built by rule, with the charge 0 or −1. In each charge that it held, it also relaxed any new form among the lowest two that another learned potential found from those forms and 32 or more distortions. That search had two rounds, whose starts and forms are counted together, repeats included. The second had more and other distortions, and handed up to twice as many forms to r²SCAN. HSE06 relaxed the lowest of them and further starts, with the charge 0 or −1. Each charge's lowest state was then solved again, in every functional, with a free spin and a search for lower electronic states. A charge counts only if it stays at the defect. Its periodic images are removed by this study's own solution of Komsa and Pasquarello's model, with a Gaussian charge and a fitted dipole between layers of calculated permittivity, lined up at the far atoms. As a check, HSE06 relaxed each state again in a cell of twice the area, without that search. A layer's band edges are calculated apart, in the same functional on a k-mesh, and lined up by the potential at its inner atoms. They are the bulk material's, and lack a thin layer's confinement, though a monolayer's are those of the lone sheet. A crystal's have r²SCAN's shift from spin–orbit coupling, which nothing else has, and a glass's lie in the tails of its bands. No energy has vibrations or temperature.", "known_errors": "Against 10 measured levels of dangling bonds at Si and SiC under SiO₂, HSE06 was 0.58 eV off on average (28% of the gap). That failed our check, as it did no better between like cases than predicting no change. On Si its +1/0 levels were on average 0.31 eV too low (28%), and its 0/−1 levels 0.13 eV too high (12%). On SiC those of a C adatom over a second-layer C, which may not be the measured centre, were 2.01 eV too high (62%). Against 46 measured levels of main-group defects in bulk crystals, placed in the middle of such stacks' channels, HSE06 gave a value for 43, and was 0.13 eV off on average (7% of the gap). That missed our marks, but beat predicting no change between like cases. Against 24 measured levels of transition metals placed likewise, HSE06 was 0.18 eV off on average (13% of the gap). That passed our check. Against 9 measured levels in insulators, which are less surely assigned, HSE06 gave a value for 7, and was 0.54 eV off on average (8% of the insulator's calculated gap), mostly too low. That missed our marks, but beat predicting no change between like cases. Against 36 measured valence offsets at insulators, HSE06 was 0.73 eV off on average (36% of their size), mostly too low. That missed our marks, but beat predicting no change between like cases. HSE06's isotropic hyperfine couplings were a median of 22% from 9 measured ones. That missed our marks, but beat predicting no change between like cases. A 4×4 k-mesh moved r²SCAN's formation energies of seven defects by up to 0.03 eV (about 1%) in a stack on Si that is 12 Å wide, and a Si vacancy's by 0.18 eV (about 5%) in one of 11 Å. The search for forms had one round unless the method says two, and it can miss a lower one, above all in a glass. After one round, a harder search put some charge over 0.1 eV lower in r²SCAN in 18 of 70 random defects, by 0.55 eV on average (19% of those formation energies) and up to 1.3. After two, a third round did so in 8 of 50 others, by 0.47 eV on average (23% of those formation energies) and up to 1.0. A state with fewer than two unpaired electrons had our DFT code's light search for lower electronic states, and its standard one lowered none of 180 such states. In 139 defects, VASP's r²SCAN levels on the same structures differed by 0.02 eV on average (0.8% of the first layer's HSE06 gap).", "notes": ["None of the other charges that were tried gave HSE06 a deep level in that range. This cell can't show a shallow level.", "The defect may have further levels in its own layer's wider gap, since a charge whose orbital lies in the bands of amorphous InGa₃Zn₂O₈ can't be kept on it here.", "In HSE06 the valence band of amorphous Al₂O₃ reaches into the gap of amorphous InGa₃Zn₂O₈, to 0.28 eV, so a level or a Fermi level under that lies in that band."], "conventions": "Edges, levels and orbitals count from each functional's own valence edge of amorphous InGa₃Zn₂O₈, where that layer comes nearest to the defect. A formation energy has the Fermi level there, and exchanges atoms with tetragonal In and fcc Al. A solid element has its r²SCAN structure, a dense k-mesh, and no spin unless it's Cr, Mn, Fe, Co or Ni. A hybrid's energy for a metal is a doubtful zero, as the program often warned there of an unstable state, and its search lowered Co and Ni by 0.1 to 0.3 eV an atom. Atoms keep their numbers in the clean stack. The near atoms' places count from the defect's centre, with z across the layers. Each is at its periodic image nearest that, so a bond may cross the cell's edge. An IAO charge is an atom's charge in our DFT code's intrinsic atomic orbitals.", "the_site_in_the_clean_stack_in_HSE06": {"atoms": [{"atom": "Al180", "bonds_angstrom": ["O 1.842", "O 1.856", "O 1.861", "O 1.863", "O 2.051", "O 2.220"], "iao_charge": 1.29}]}, "band_edges_eV": {"HSE06": {"amorphous InGa₃Zn₂O₈": {"valence": 0.0, "conduction": 2.86}, "amorphous Al₂O₃": {"valence": 0.28, "conduction": 5.72}}, "HISS": {"amorphous InGa₃Zn₂O₈": {"valence": 0.0, "conduction": 3.81}, "amorphous Al₂O₃": {"valence": 0.22, "conduction": 6.72}}, "TASK": {"amorphous InGa₃Zn₂O₈": {"valence": 0.0, "conduction": 2.71}, "amorphous Al₂O₃": {"valence": 0.17, "conduction": 6.29}}, "r²SCAN": {"amorphous InGa₃Zn₂O₈": {"valence": 0.0, "conduction": 1.71}, "amorphous Al₂O₃": {"valence": 0.21, "conduction": 4.59}}}, "lowest held charges as the Fermi level rises through the gap of amorphous InGa₃Zn₂O₈": {"HSE06": ["0"], "HISS": ["0"], "TASK": ["0"], "r²SCAN": ["0"]}, "charge_states": [{"charge": "0", "formation_energy_eV": {"HSE06": 3.91, "HISS": 3.95, "r²SCAN": 3.78}, "in_HSE06": {"net_spin_moment_mu_B": 0, "atoms": [{"atom": "In271", "bonds_angstrom": {"O259": 2.014, "O254": 2.119, "O226": 2.14, "O268": 2.163, "O260": 2.191, "O230": 2.301}, "iao_charge": 1.29}, {"atom": "Zn44", "bonds_angstrom": {"O74": 1.963, "O259": 2.021, "O193": 2.023, "O83": 2.087}, "bond_angles_degrees": [75.6, 86.9, 105.0, 116.2, 131.3, 132.4], "iao_charge": 1.53, "iao_charge_in_the_clean_stack": 1.52}, {"atom": "O253", "bonds_angstrom": {"Ga18": 1.82, "Ga8": 1.867, "Zn53": 1.98}, "bond_angles_degrees": [97.6, 125.6, 131.9], "iao_charge": -0.92, "iao_charge_in_the_clean_stack": -0.94}, {"atom": "O82", "bonds_angstrom": {"Al172": 1.853, "Al153": 1.939, "Al176": 2.047, "Al171": 2.132}, "bond_angles_degrees": [88.8, 89.4, 94.5, 95.8, 99.6, 173.3], "iao_charge": -0.87, "iao_charge_in_the_clean_stack": -0.87}, {"atom": "Al149", "bonds_angstrom": {"O105": 1.734, "O204": 1.748, "O134": 1.755, "O130": 1.78}, "bond_angles_degrees": [92.4, 95.5, 113.9, 116.2, 116.3, 118.6], "iao_charge": 1.31, "iao_charge_in_the_clean_stack": 1.29}, {"atom": "Al147", "bonds_angstrom": {"O250": 1.693, "O230": 1.732, "O262": 1.757, "O233": 1.818}, "bond_angles_degrees": [100.0, 103.7, 108.4, 108.7, 114.3, 121.1], "iao_charge": 1.34, "iao_charge_in_the_clean_stack": 1.34}, {"atom": "O259", "bonds_angstrom": {"Al168": 1.767, "In271": 2.014, "Zn44": 2.021}, "bond_angles_degrees": [95.5, 122.0, 123.9], "iao_charge": -0.97, "iao_charge_in_the_clean_stack": -0.91}, {"atom": "Al187", "bonds_angstrom": {"O92": 1.778, "O251": 1.779, "O99": 1.786, "O97": 1.988}, "bond_angles_degrees": [83.8, 87.0, 112.1, 115.3, 118.5, 124.5], "iao_charge": 1.3, "iao_charge_in_the_clean_stack": 1.3}], "new_bonds_angstrom": {"Zn44–O259": 2.02, "O82–Al176": 2.05, "O97–Al187": 1.99, "Al147–O233": 1.82, "Al150–O236": 2.06, "O226–In271": 2.14, "O230–In271": 2.3, "O254–In271": 2.12, "O259–In271": 2.01, "O260–In271": 2.19, "O268–In271": 2.16}, "broken_bonds_angstrom": {"Zn44–O253": 3.0, "O82–Al149": 2.71, "Al147–O259": 3.1, "Al187–O249": 2.43}, "largest_move_of_a_host_atom_angstrom": {"within 5 Å": 0.95, "beyond": 0.46}, "included_correction_for_periodic_images_eV": -0.01, "near_atoms_angstrom": {"In271": [0.0, 0.0, 0.0], "O259": [-0.28, 1.99, -0.18], "O254": [-1.81, -1.03, 0.42], "O226": [0.43, -2.08, 0.22], "O268": [-0.42, -0.33, -2.1], "O260": [2.16, -0.17, 0.32], "O230": [0.25, -0.02, 2.29], "Al192": [2.1, -1.99, 0.82], "Al153": [-1.24, -2.63, 1.03], "Al169": [-3.11, -0.71, -0.66], "Al147": [0.55, 1.61, 2.79], "Ga14": [3.0, 0.47, -1.28], "O262": [1.94, 1.98, 1.78], "Al168": [-1.77, 2.82, 0.29], "O138": [2.27, -0.87, -2.37], "Ga3": [0.68, -1.4, -3.11], "Al157": [2.91, 0.44, 1.92], "Zn44": [-0.06, 2.95, -1.94], "O250": [-0.89, 2.49, 2.65], "O74": [-0.85, 2.06, -3.51], "O83": [-2.02, 3.38, -1.35], "O105": [-3.24, -2.1, -1.66], "O82": [-2.96, -3.47, 1.32], "O233": [0.9, 1.61, 4.57], "O193": [1.4, 4.13, -2.68], "Al176": [-2.59, -3.4, 3.34], "Al149": [-3.83, -3.67, -1.23], "O204": [-2.58, -4.81, -0.8], "Al172": [-2.39, -5.2, 0.96], "Zn53": [-1.79, 3.46, -4.36], "Ga8": [-2.79, 4.86, -2.04], "Ga18": [-0.8, -4.32, -4.06], "O253": [-1.52, 5.15, -3.37], "O130": [-3.94, -4.18, -2.93], "O134": [-5.29, -3.71, -0.25], "Al171": [-4.95, -4.19, 1.54], "O251": [4.54, -5.38, 7.09], "O99": [-4.76, 3.81, 9.04], "Al187": [4.94, 4.99, 8.7], "O97": [-5.48, -4.14, 9.06], "O92": [3.76, 5.2, 10.01]}}, "change of HSE06's formation energy in a cell of twice the area, eV": -0.05, "higher_forms_without_the_electronic_search": {"r²SCAN": [{"eV_higher": 0.21, "net_spin_moment_mu_B": 0, "new_bonds_angstrom": {"O82–Al176": 2.12, "O226–In271": 2.1, "O230–In271": 2.4, "O254–In271": 2.1, "O259–In271": 2.06, "O260–In271": 2.19, "O268–In271": 2.07}, "broken_bonds_angstrom": {"O82–Al149": 2.67}}]}}], "to_add_to_HSE06's_formation_energies_eV": {"with Al from amorphous Al₂O₃ that is in equilibrium with the element O": -7.49}, "charges_tried_and_not_held": {"HSE06": {"−1": "an electron lay in the stack's own empty states, wholly or in part"}, "r²SCAN": {"−1": "an electron lay in the stack's own empty states, wholly or in part"}}, "agreement_of_the_functionals": {"formation_energies_of_one_sign": "1 of 1"}, "run_times": ["r²SCAN relaxation in our DFT code, 7 runs (270 atoms): 85 to 431 s each on 16 vCPUs (AMD EPYC, Intel Xeon, Intel Xeon Platinum 8488C).", "search of the defect's forms with the learned potential PET-MAD, 2 runs (270 atoms): 178 to 263 s each on 16 vCPUs (AMD EPYC).", "r²SCAN single point with a search for lower states in our DFT code, 2 runs (270 atoms): 137 to 477 s each on 16 vCPUs (AMD EPYC, Intel Xeon).", "r²SCAN rough single points on the proposed forms in our DFT code, 2 runs (270 atoms): 97 to 397 s each on 16 vCPUs (AMD EPYC, Intel Xeon).", "relaxations with a learned potential, and not DFT, 2 runs (270 atoms): 7 to 15 s each on one shared H100.", "HSE06 relaxation in our DFT code, 2 runs (270 to 540 atoms): 25 to 29 s each on one H200.", "HSE06 single point with a search for lower states in our DFT code, 2 runs (270 atoms): 588 to 2,192 s each on 32 vCPUs (AMD EPYC, Intel Xeon).", "HSE06 relaxation in our DFT code (270 atoms): 475 s on 16 vCPUs (Intel Xeon).", "HSE06 relaxation in our DFT code (270 atoms): 737 s on 32 vCPUs (AMD EPYC 9755).", "HISS single point with a search for lower states in our DFT code (270 atoms): 62 s on one H100.", "HISS single point with a search for lower states in our DFT code (270 atoms): 559 s on 32 vCPUs (AMD EPYC).", "TASK single point with a search for lower states in our DFT code (270 atoms): 13 s on one H100.", "TASK single point with a search for lower states in our DFT code (270 atoms): 145 s on 16 vCPUs (AMD EPYC).", "r²SCAN relaxation in our DFT code (270 atoms): 12 s on one H100.", "HSE06 relaxation in our DFT code (540 atoms): 50 s on one H100."]}